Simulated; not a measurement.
{"formula": "BaRuO3", "space_group": "P6_3/mmc", "property": "surface energy and work function", "of": {"face": "(1 0 -1 0)", "termination": "half a plane of Ba2O2, with 2 O at 0.89 Å beneath it as cut"}, "method": {"name": "r²SCAN on a slab", "program": "dft", "known_error": "In our r²SCAN tests on four faces of Fe and Ni, work functions were 0.25 to 1.0 eV too low, and Fe's mean surface energy matched measurement; other magnets' are untested."}, "notes": ["The slab was started in the crystal's magnetic order, and no other was tried at the face.", "The surface stress is rough: in our test on one face of a metal, it went from 0.8 to 1.9 N/m with the mesh and the thickness.", "The moments are sizes, for each element's outermost atoms, however deep those lie. Each is within a sphere whose radius is about 0.4 of its atom's shortest bond, so a change in that bond at the face changes the value by that alone.", "The cut leaves half of one plane on each side, and a face that ends in a whole plane can have very different values.", "The cut breaks 29.2 Ba–O (2.87 to 2.98 Å) and 3.6 Ru–O (1.99 Å) bonds per nm², for the two new faces together.", "The slab is bare and stoichiometric. A learned potential (PET-OMat) chose its cut and starting positions, from which r²SCAN relaxed it. A reconstruction may have been missed, and no other thickness was tried.", "The remaining notes are on the crystal's structure and ground state.", "Without a U, r²SCAN can turn an insulating oxide or halide with moments into a metal.", "r²SCAN can give a metal moments that are too large, or that the real one lacks, and can choose the wrong order."], "caution": "The crystal's structure or ground state is in some doubt; see the notes after the results.", "values": {"surface_energy_J_per_m2": 0.97, "work_function_eV": 2.71, "tensile_surface_stress_averaged_over_directions_N_per_m": 0.0, "outer_atoms_move_out_from_slab_middle_A": {"O": -0.26, "Ba": -0.28}, "moment_within_spheres_of_topmost_atoms_μB": {"Ru": {"least": 0.74, "greatest": 1.07}}, "their_moment_within_spheres_in_the_crystal_μB": {"Ru": 0.94}}, "structure": {"cell": {"a": 5.748, "c": 9.54}, "sites": [["Ba", "2a", 0, 0, 0], ["Ba", "2c", "1/3", "2/3", 0.25], ["Ru", "4f", "1/3", "2/3", 0.6152], ["O", "6g", 0.5, 0, 0], ["O", "6h", 0.821, 0.642, 0.25]], "relaxed_in": "r²SCAN", "starting_structure": "a calculated one from the Materials Project", "slab": {"atoms": 60, "thickness_A": 14.9, "surface_cell": {"a": 5.75, "b": 9.54, "gamma": 90.0}}}, "ground_state": {"method": "r²SCAN", "program": "dft", "energy_above_hull_meV_per_atom": 0, "magnetic_order": "antiferromagnetic"}, "notes_on_the_results": {"notes": ["Another cut of this face gives 1.08 J/m², as the mean of its two sides.", "The remaining notes are on the crystal's structure and ground state.", "The Ru ions lie on a symmetry axis and, by a rough count from the net moment, may have their d level partly filled, and no run started from a Jahn–Teller distortion that alternates from ion to ion. So r²SCAN could have missed a gap that needs such a distortion, or an order of the orbitals or charges.", "The ground state leaves out spin–orbit coupling, which is strong on Ru, and can change or remove the moments, and with them the order and any gap."]}, "run_times": {"this_property": ["The learned potential PET-OMat, first guess at the structure, which DFT may not use (20 atoms): 11 s on 4 vCPUs (Intel Xeon).", "The learned potential PET-OMat, screening and relaxations of candidate slabs, 4 runs: from 55 s (at most 96 atoms, 1 face) to 5.2 min (at most 159 atoms, 6 faces) on 16 vCPUs (AMD EPYC), summing to 9.3 min.", "r²SCAN relaxation in a fixed cell, 5 runs (spin-polarised, cell with vacuum): from 7.2 min (40 atoms, 49 k-points, 7 steps) to 1.7 h (60 atoms, 28 k-points, 10 steps) on 16 vCPUs (AMD EPYC), summing to 3.7 h.", "r²SCAN single point, 8 runs (spin-polarised): from 47 s (20 atoms, 700 k-points) to 29 min (60 atoms, 50 k-points, cell with vacuum) on 16 vCPUs (AMD EPYC), summing to 1.7 h.", "Together these used 88 vCPU-hours.", "These runs were for 5 cuts of its faces together."]}}